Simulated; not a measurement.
{"formula": "Zn4Si2O7(OH)2·H2O", "space_group": "Imm2", "property": "relaxed structure and ground state", "method": {"name": "PBEsol", "program": "dft", "in_general": "The crystal is relaxed with density functional theory in a plane-wave PAW code, using PBEsol, a GGA functional, with spin. DFT starts from a learned potential's guess (PET-MAD or PET-OMat) where that lies near the starting structure, and from the starting structure too where the guess goes far. A few collinear magnetic orders are tried wherever a moment survives, and the relaxation keeps the starting symmetry unless such an order lowers it. All this is at 0 K, for perfectly ordered crystals, without zero-point energy, spin–orbit coupling, a Hubbard U or long-range dispersion forces."}, "notes": ["Its formula, as written here, counts as 2 formula units."], "structure": {"cell": {"a": 8.419, "b": 10.747, "c": 5.061}, "sites": [["Zn", "8e", 0.204, 0.161, 0], ["H", "4c", 0.3801, 0, 0.1766], ["H", "4c", 0.4103, 0, 0.6507], ["Si", "4d", 0, 0.1463, 0.5072], ["O", "2a", 0, 0, 0.5988], ["O", "2b", 0, 0.5, 0.0259], ["O", "4c", 0.3074, 0, 0.0249], ["O", "4d", 0, 0.1636, 0.1877], ["O", "8e", 0.1612, 0.2062, 0.6338]], "relaxed_in": "PBEsol", "starting_structure": "a measured one from the Crystallography Open Database", "before_relaxation": {"space_group": "Imm2", "cell": {"a": 8.367, "b": 10.73, "c": 5.115}, "sites": [["Zn", "8e", 0.2047, 0.1613, 0], ["H", "4c", 0.374, 0, 0.1904], ["H", "4c", 0.4256, 0, 0.6432], ["Si", "4d", 0, 0.1465, 0.5076], ["O", "2a", 0, 0, 0.5912], ["O", "2b", 0, 0.5, 0.0195], ["O", "4c", 0.305, 0, 0.041], ["O", "4d", 0, 0.1669, 0.1938], ["O", "8e", 0.1602, 0.2055, 0.6362]]}}, "values": {"volume_Å3_per_atom": 11.45, "density_g_per_cm3": 3.49, "formation_energy_eV_per_atom": -1.776, "band_gap_eV": 3.21, "least_direct_gap_eV": 3.39, "magnetic_order": "none"}, "measured": ["Measured at an unlisted temperature: a = 8.367 Å, b = 10.730 Å and c = 5.115 Å (Zeitschrift für Kristallographie, 1977; COD 9008269). The relaxed volume is 0.3% smaller. In the measured cell, the relaxed fractional coordinates put every atom but H within 0.08 Å of its measured place, and every H within 0.14 Å. A measured place of H is often rough, above all where it was found with X-rays, which hardly see H and put it too near the atom that it is bonded to."], "notes_on_the_results": {"notes": ["Relaxed Zn₄Si₂O₇(OH)₂·H₂O (its formula unit is taken as Zn₂H₂SiO₅): space group Imm2, 20 atoms in the primitive cell, 11.45 Å³ per atom, 3.49 g/cm³", "Neighbours: Zn has 4 O (1 at 1.94, 2 at 1.95 and 1 at 1.96 Å) [ZnO₄ tetrahedron, angles 105 to 112°]. H1 and H2 have 1 O at 0.98 Å, and face 1 O at 2.04 to 2.08 Å (O–H···O 155 to 171°). Si has 4 O (3 at 1.63 and 1 at 1.64 Å) [SiO₄ tetrahedron, angles 105 to 113°]. O1 has 2 Si at 1.64 Å (147° apart). O2 has 2 H at 0.98 Å (100° apart). O3 has 1 H at 0.98 Å and 2 Zn at 1.94 Å (Zn–O–Zn 126°). O4 and O5 have 1 Si at 1.63 Å and 2 Zn at 1.95 to 1.96 Å. The shortest Zn–Si distance is 3.03 Å, Si–Si 3.14 Å and Zn–Zn 3.27 Å.", "Formation energy: −1.776 eV per atom, from hcp Zn (space group P6_3/mmc), H₂ molecules, Si (space group Fd-3m) and O₂ molecules.", "Magnetism: no moments survive from a start with parallel spins.", "Band gap (PBEsol): 3.21 eV, indirect, from a point near k = (0, 0.85, 0.41) to Γ. The least direct gap is 3.39 eV, at Γ. Here k is in the reciprocal axes of the conventional cell."]}, "run_times": {"this_calculation": ["PBEsol single point (20 atoms, 45 k-points, spin-polarised): 32 s on 4 vCPUs (Intel Xeon).", "PBEsol relaxation (20 atoms, 45 k-points, 12 steps): 85 s on 4 vCPUs (Intel Xeon).", "PBEsol relaxation (20 atoms, 192 k-points, 2 steps): 8 s on 16 vCPUs (AMD EPYC).", "PBEsol single point with band energies, 3 runs (20 atoms, 45 k-points): from 9 s (bands at 14 k-points) to 17 s (bands at 55 k-points) on 4 vCPUs (AMD EPYC), summing to 35 s.", "Together these used 12 vCPU-minutes."]}}